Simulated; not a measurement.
{"series": "Loss of PF3 from W(PF3)ₙ as a neutral molecule, in the gas", "what_changes": "the number of ligands, n", "about": "These values are gathered from the members' own records, and the series may have further members that aren't given here. A pair of members is compared in the methods that have both. The methods disagree on it if two put it in opposite orders, each by more than any stated margin, and it's otherwise too close to tell if one is within that margin. Signs are counted likewise. A percentage is null where the mean size is within the margin. Agreement between methods doesn't show that they're right.", "quantities": [{"quantity": "the reaction's enthalpy at 298 K, in kJ/mol", "methods_and_checks": ["Single points, in Gaussian bases, on PBE0-D3(BJ) structures, with shared vibrational and spin–orbit terms. CCSD(T) is in a triple-zeta basis, with MP2's correction to quadruple zeta. A member may never have been made. The check that follows covers only the members that are marked as within it. On 25 measured binding enthalpies of neutral ligands (mostly CO on transition metals, and amines and ethers on group 13), ωB97M-V is off by a mean of 13 kJ/mol (12%), and misses the marks that were set beforehand."], "members": [{"member": "W(PF3)6", "note": "It's within the check.", "ωB97M-V": 208.2, "PBE0-D3(BJ)": 214.1, "r²SCAN-D4": 208.7, "ωB97M(2)": 216.9}, {"member": "W(PF3)5", "note": "It's within the check.", "ωB97M-V": 187.3, "PBE0-D3(BJ)": 198.6, "r²SCAN-D4": 196.4, "ωB97M(2)": 196.7, "CCSD(T)": 185.2}, {"member": "W(PF3)4", "note": "It's within the check.", "ωB97M-V": 169.1, "PBE0-D3(BJ)": 182.3, "r²SCAN-D4": 182.2, "ωB97M(2)": 176.6, "CCSD(T)": 165.3}, {"member": "W(PF3)3", "note": "It's within the check.", "ωB97M-V": 261.8, "PBE0-D3(BJ)": 285.7, "r²SCAN-D4": 286.4, "ωB97M(2)": 290.6, "CCSD(T)": 285.5}], "agreement": {"margin": 4.0, "all methods": {"on_each_member's_sign": {"agree": 4, "disagree": 0}, "on_each_pair's_order": {"agree": 6, "disagree": 0}}, "PBE0-D3(BJ) against ωB97M-V": {"on_each_member's_sign": {"agree": 4, "disagree": 0}, "on_each_pair's_order": {"agree": 6, "disagree": 0}, "mean_difference": 13.6, "mean_absolute_difference_as_percent_of_the_mean_size": 6.6, "mean_absolute_difference_in_changes_between_members_as_percent_of_their_mean_size": 18.7}, "r²SCAN-D4 against ωB97M-V": {"on_each_member's_sign": {"agree": 4, "disagree": 0}, "on_each_pair's_order": {"agree": 6, "disagree": 0}, "mean_difference": 11.8, "mean_absolute_difference_as_percent_of_the_mean_size": 5.7, "mean_absolute_difference_in_changes_between_members_as_percent_of_their_mean_size": 25.5}, "ωB97M(2) against ωB97M-V": {"on_each_member's_sign": {"agree": 4, "disagree": 0}, "on_each_pair's_order": {"agree": 6, "disagree": 0}, "mean_difference": 13.6, "mean_absolute_difference_as_percent_of_the_mean_size": 6.6, "mean_absolute_difference_in_changes_between_members_as_percent_of_their_mean_size": 21.6}, "CCSD(T) against ωB97M-V": {"on_each_member's_sign": {"agree": 3, "disagree": 0}, "on_each_pair's_order": {"agree": 3, "disagree": 0}, "mean_difference": 5.93, "mean_absolute_difference_as_percent_of_the_mean_size": 4.8, "mean_absolute_difference_in_changes_between_members_as_percent_of_their_mean_size": 29.7}}}, {"quantity": "the length of the bond that breaks, in Å", "methods_and_checks": ["Relaxed in PBE0-D3(BJ), in the DFT code. On 33 measured gas-phase bond lengths, PBE0-D3(BJ) is off by a mean of 0.009 Å (0.5%), and passes the marks that were set beforehand."], "members": [{"member": "W(PF3)6", "PBE0-D3(BJ)": 2.346}, {"member": "W(PF3)5", "PBE0-D3(BJ)": 2.347}, {"member": "W(PF3)4", "PBE0-D3(BJ)": 2.339}, {"member": "W(PF3)3", "PBE0-D3(BJ)": 2.197}]}]}